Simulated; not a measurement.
{"title": "First ligand exchange, on amorphous InGaZnO₄ with 6.9 OH per nm²: HfCl₄ binds at O–H and loses Cl as HCl", "sort": "first ligand exchange", "process": "Steps of this sort occur in a precursor's half-cycle of atomic layer deposition. These molecules and this surface are one of many combinations that were calculated for comparison, and need not be a working process.", "equation": "O–H* + HfCl₄ → O–HfCl₃* + HCl", "notation": "A star marks what is bound to the surface.", "surface": "amorphous InGaZnO₄ with 6.9 OH per nm²", "molecules": ["HfCl₄, hafnium tetrachloride", "HCl, hydrogen chloride"], "series": [{"series": "on several surfaces: HfCl₄ binds at X–H and loses Cl as HCl", "what_changes": "the surface", "here": "amorphous InGaZnO₄ with 6.9 OH per nm²"}, {"series": "on amorphous InGaZnO₄ with 6.9 OH per nm²: MCl₄ binds at O–H and loses Cl as HCl", "what_changes": "the central atom M", "here": "Hf"}, {"series": "on amorphous InGaZnO₄ with 6.9 OH per nm²: HfL₄ binds at O–H and loses L as HL", "what_changes": "the ligand L", "here": "Cl"}], "method": {"slab": "The slab was cut from a glass that the learned potential PET-MAD-S 1.6 quenched from the melt, and that r²SCAN+rVV10 relaxed to zero stress. Its lower part is held, and carries three split water molecules. That potential placed the water, and annealed the slab, and r²SCAN+rVV10 then chose among several forms. This is one patch of 1.2 nm² of one glass, whose sites differ from each other and from other patches'. For this record DFT relaxed all but the 49 held atoms of the slab's 105 (Ga₁₂In₁₂Zn₁₂H₁₄O₅₅), in a periodic cell of 10.83 by 10.76 Å at 88° (1.16 nm²) that is 27.5 Å high.", "dft": "Plane-wave PAW DFT in our DFT code, with a cutoff of 540 eV (around which the plane waves fade out), the Γ point alone, Gaussian smearing of 0.01 eV and a dipole correction. Each gas is one molecule in a box, at the same cutoff. Structures were converged on r²SCAN+rVV10's own forces, to 0.03 eV/Å unless a doubt says otherwise, by our optimiser, in which a learned potential only chooses the next point. Each energy is then a single point with a search for lower electronic states, magnetic ones included. The values in HSE06-D3(BJ), rev-vdW-DF2, RPBE and ωB97M-V are such single points on r²SCAN+rVV10's structures, and not those methods' own minima or saddles. RPBE has no dispersion term, so can put a state that dispersion binds, as it does a large adsorbed molecule, far too high.", "search": "Paths were searched with the potential PET-MAD (PET-MAD-S 1.6, learned from r²SCAN without spin), with D3(BJ) added. From 32 choices of reacting atoms it relaxed 224 poses with the bonds half made, tried to climb from 33 of them to saddles, and drove the bonds from 20 other starts, and found 18 paths, repeats included. The choices were of these sorts: at an OH bonded to one Ga, with that group's own hydrogen; at an OH bonded to two Zn, with that group's own hydrogen; at an OH bonded to one Ga and one In, with that group's own hydrogen; at an OH bonded to one Ga, with the proton of a neighbour, an OH bonded to one Ga; at an OH bonded to two Zn, with the proton of a neighbour, an OH bonded to one In and one Zn; at an OH bonded to one Ga, with the proton of a neighbour, an OH bonded to two Zn; at an OH bonded to one Ga and one In, with the proton of a neighbour, an OH bonded to one Ga and one In; at an OH bonded to one Ga and one In, with that group's own hydrogen, from a start that also touches an OH bonded to two Zn; and 3 more. A second learned potential made 186 further searches for saddles and relaxed 200 poses of the adsorbed gas. 8 of the lowest paths were then tried in DFT. The record gives one that runs downhill from the gas if there is one, and otherwise the lowest, preferring those without side reactions. Each saddle has a negative curvature in DFT, and was followed down on both sides. A lower path, or another reaction altogether, may exist. Any barrier between the gas and the path's start wasn't searched for in DFT.", "zero_point_terms": "They are harmonic, from the vibrations of 11 atoms at and around the reacting bonds, with all the others held. Each is for r²SCAN+rVV10's own states, and needn't suit a method whose value is between others.", "warnings": "The optimiser's points go through the program's interface for dynamics, which can warn of a trajectory's energy whenever the search jumps to an unrelated structure. A real change of electronic state at a given structure shows against its single point, and is then listed as a doubt."}, "known_errors": ["This sort of step missed our check against measurements. Against 4 measured apparent activation energies, of silanes with silica's OH and of water with Al–CH₃, with zero-point terms added, r²SCAN+rVV10 was off by 0.27 eV on average (31% of their mean size), and too low in 2. On the same structures the error was 0.26 eV (30%) in HSE06-D3(BJ), 0.28 eV (33%) in rev-vdW-DF2, 0.48 eV (56%) in RPBE. Of 5 differences over 0.3 eV between those cases, r²SCAN+rVV10 had the right sign in 3, and was off by 0.45 eV (55%) on average. One reference was measured in supercritical CO₂, and one is our slope through two measured rates. No barrier of a metal precursor, or on a nitride, was checked. As a rough test of energies, one molecule's ligand exchanges in r²SCAN+rVV10 released this share of a whole cycle's measured heat, which includes the film's condensation: 72% for Al₂O₃.", "In 97 random steps of this kind, searched with one potential, a second search with twice the tries found a path more than 0.1 eV lower, or one with no barrier, in 16, where barriers averaged 0.9 eV. Three slower ones hadn't ended, and neither search can find a mechanism that wasn't among its routes.", "On our structures, mostly of non-metals, VASP's single points repeated 133 of r²SCAN+rVV10's barriers to 0.008 eV on average (1% of their mean size), and 159 reaction energies to 0.012 eV (1%). A finer k-mesh moved such values by under 0.01 eV on average (under 1%), and by 0.17 eV at most.", "Energies are electronic ones, extrapolated to no smearing, with no zero-point, thermal or entropy terms and no spin–orbit coupling. They hold for this slab and coverage, and the slab's size wasn't varied for this case."], "reacting_bonds": {"site_and_mechanism": "at an OH bonded to one Ga, with the proton of a neighbour, an OH bonded to one Ga", "bonds_to_form": ["H98–Cl107", "Hf106–O66"], "bonds_to_break": ["O97–H98"], "bonds_free_to_break_or_stay": ["Hf106–Cl107"]}, "outcome": "One saddle was found on the path. The path's largest rise is from the path's start to the products apart.", "values": [{"quantity": "barrier", "definition": "The energy of the saddle less that of the path's start.", "eV": {"r²SCAN+rVV10": 0.93, "HSE06-D3(BJ)": 0.94, "rev-vdW-DF2": 0.82, "RPBE": 0.81, "ωB97M-V": 1.14}, "agreement": "The slab's 4 methods with dispersion span 0.32 eV, or 34% of r²SCAN+rVV10's value.", "zero_point_term_to_add_eV": {"r²SCAN+rVV10": -0.11}}, {"quantity": "saddle's energy from the gas", "definition": "The energy of the saddle less that of the reactants apart. It's negative where the saddle lies below the gas's level.", "eV": {"r²SCAN+rVV10": -1.82, "HSE06-D3(BJ)": -1.89, "rev-vdW-DF2": -1.44, "RPBE": 0.0, "ωB97M-V": -1.77}, "agreement": "The slab's 4 methods with dispersion agree on the sign, and span 0.45 eV, or 25% of r²SCAN+rVV10's value.", "zero_point_term_to_add_eV": {"r²SCAN+rVV10": -0.05}}, {"quantity": "reverse barrier", "definition": "The energy of the saddle less that of the path's end.", "eV": {"r²SCAN+rVV10": 0.11, "HSE06-D3(BJ)": 0.12, "rev-vdW-DF2": 0.13, "RPBE": 0.12, "ωB97M-V": 0.17}, "agreement": "The slab's 4 methods with dispersion span 0.06 eV, or 55% of r²SCAN+rVV10's value.", "zero_point_term_to_add_eV": {"r²SCAN+rVV10": -0.01}}, {"quantity": "largest rise", "definition": "Each method's own largest rise from one state to a later one, between the reactants and the products, among the states that it calculated. In r²SCAN+rVV10 it's from the path's start to the products apart.", "eV": {"r²SCAN+rVV10": 1.31, "HSE06-D3(BJ)": 1.31, "rev-vdW-DF2": 1.1, "RPBE": 0.81, "ωB97M-V": 1.38}, "agreement": "The slab's 4 methods with dispersion span 0.28 eV, or 21% of r²SCAN+rVV10's value.", "zero_point_term_to_add_eV": {"r²SCAN+rVV10": -0.14}}, {"quantity": "adsorption energy", "definition": "The energy of the path's start less that of the reactants apart. It's negative where the gas binds, before it reacts. Only places near the reacting sites were searched.", "eV": {"r²SCAN+rVV10": -2.75, "HSE06-D3(BJ)": -2.83, "rev-vdW-DF2": -2.27, "RPBE": -0.81, "ωB97M-V": -2.91}, "agreement": "The slab's 4 methods with dispersion agree on the sign, and span 0.64 eV, or 23% of r²SCAN+rVV10's value. RPBE, without dispersion, has the same sign as r²SCAN+rVV10.", "zero_point_term_to_add_eV": {"r²SCAN+rVV10": 0.06}}, {"quantity": "reaction energy", "definition": "The energy of the products apart less that of the reactants apart. It's negative where the step releases energy. The surface after was relaxed from this path's end, and may not be in its lowest form.", "eV": {"r²SCAN+rVV10": -1.44, "HSE06-D3(BJ)": -1.51, "rev-vdW-DF2": -1.16, "RPBE": -0.2, "ωB97M-V": -1.53}, "agreement": "The slab's 4 methods with dispersion agree on the sign, and span 0.37 eV, or 26% of r²SCAN+rVV10's value. RPBE, without dispersion, has the same sign as r²SCAN+rVV10.", "zero_point_term_to_add_eV": {"r²SCAN+rVV10": -0.09}}, {"quantity": "reaction energy before anything leaves", "definition": "The energy of the path's end less that of the reactants apart.", "eV": {"r²SCAN+rVV10": -1.93, "HSE06-D3(BJ)": -2.01, "rev-vdW-DF2": -1.58, "RPBE": -0.12, "ωB97M-V": -1.94}, "agreement": "The slab's 4 methods with dispersion agree on the sign, and span 0.43 eV, or 22% of r²SCAN+rVV10's value. RPBE, without dispersion, has the same sign as r²SCAN+rVV10.", "zero_point_term_to_add_eV": {"r²SCAN+rVV10": -0.04}}, {"quantity": "desorption energy of what leaves", "definition": "The energy of the products apart less that of the path's end. It includes the surface's relaxation afterwards, and no barrier to it was searched for.", "eV": {"r²SCAN+rVV10": 0.49, "HSE06-D3(BJ)": 0.5, "rev-vdW-DF2": 0.42, "RPBE": -0.08, "ωB97M-V": 0.41}, "agreement": "The slab's 4 methods with dispersion agree on the sign, and span 0.09 eV, or 18% of r²SCAN+rVV10's value. RPBE, without dispersion, has the opposite sign to r²SCAN+rVV10.", "zero_point_term_to_add_eV": {"r²SCAN+rVV10": -0.05}}], "rate_constants": {"about": "log₁₀ of rates in s⁻¹ over one saddle at one site, by harmonic transition-state theory. Each takes its method's energies, and r²SCAN+rVV10's quantum vibrations of the atoms that the zero-point terms cover, with those under 50 cm⁻¹ raised to that. The spread is that of the methods with dispersion. It isn't the whole error, since tunnelling, other paths, anharmonic motion and the other atoms' entropy are left out. None is given where a barrier is too low for the theory, or from a molecule that the method binds by under 3kT. They haven't been checked against measurements, and aren't rates of growth or etching.", "tables": [{"of": "From the path's start over the saddle. The molecule can desorb instead, so this doesn't rank gases by how readily they react. The products lie above this saddle, so the whole step can be far slower.", "rates": [{"celsius": 100, "log10_per_second": {"r²SCAN+rVV10": 1.2, "HSE06-D3(BJ)": 1.1, "rev-vdW-DF2": 2.7, "RPBE": 2.8, "ωB97M-V": -1.6}, "spread_in_decades": 4.3}, {"celsius": 200, "log10_per_second": {"r²SCAN+rVV10": 3.5, "HSE06-D3(BJ)": 3.4, "rev-vdW-DF2": 4.7, "RPBE": 4.8, "ωB97M-V": 1.3}, "spread_in_decades": 3.4}, {"celsius": 300, "log10_per_second": {"r²SCAN+rVV10": 5.0, "HSE06-D3(BJ)": 5.0, "rev-vdW-DF2": 6.0, "RPBE": 6.1, "ωB97M-V": 3.2}, "spread_in_decades": 2.8}, {"celsius": 400, "log10_per_second": {"r²SCAN+rVV10": 6.1, "HSE06-D3(BJ)": 6.0, "rev-vdW-DF2": 6.9, "RPBE": 7.0, "ωB97M-V": 4.5}, "spread_in_decades": 2.4}]}, {"of": "Backwards from the path's end over the saddle. The molecule can desorb instead, so this doesn't rank gases by how readily they react.", "rates": [{"celsius": 100, "log10_per_second": {"r²SCAN+rVV10": 10.7, "HSE06-D3(BJ)": 10.5, "rev-vdW-DF2": 10.3, "RPBE": null, "ωB97M-V": 9.8}, "spread_in_decades": 0.9}, {"celsius": 200, "log10_per_second": {"r²SCAN+rVV10": 10.9, "HSE06-D3(BJ)": 10.8, "rev-vdW-DF2": 10.7, "RPBE": null, "ωB97M-V": 10.3}, "spread_in_decades": 0.6}, {"celsius": 300, "log10_per_second": {"r²SCAN+rVV10": 11.1, "HSE06-D3(BJ)": 10.9, "rev-vdW-DF2": 10.9, "RPBE": null, "ωB97M-V": 10.5}, "spread_in_decades": 0.6}, {"celsius": 400, "log10_per_second": {"r²SCAN+rVV10": 11.2, "HSE06-D3(BJ)": 11.1, "rev-vdW-DF2": 11.0, "RPBE": null, "ωB97M-V": 10.7}, "spread_in_decades": 0.5}]}]}, "notes": ["A separate search over sites and conformers found no product of this equation alone that lies more than 0.05 eV below this path's.", "The first path began above the adsorbed complex, and had its top at -1.61 eV from the reactants apart in r²SCAN+rVV10. So the potential also drove the step's bonds from that complex, and DFT tried the lowest of those paths. This record gives the second path. The first's last energy is -1.42 eV."], "states": {"about": "All of these are r²SCAN+rVV10's, unless a key names another method. An atom's number is its place in the cell, and a bonded neighbour is any atom within about 1.3 times the sum of the covalent radii, which at a saddle can be a mere contact. Energies count from the surface before the step, with any arriving gas far away. An imaginary wavenumber is from DFT's curvature along a direction that the optimiser's model gave, so its size is a lower limit. Stiff vibrations are the harmonic ones above 1300 cm⁻¹, of the atoms around the reacting bonds alone. A slab's gap and edges are those of the whole thin slab at its k-points, surface states and underside included, so they aren't the material's own. Where a molecule has no bound empty level, its LUMO is a state of its box. The dipole is the whole cell's, and is positive where its positive end is on top.", "in_order": [{"state": "the surface before the step", "is": "a minimum", "lengths_Å": {"O97–H98": 0.96}, "stiff_vibrations_per_cm": [3725, 3847], "bonded_neighbours_Å": {"O66": "H102 0.97, Ga81 1.78", "O97": "H98 0.96, Ga83 1.82", "H98": "O97 0.96"}, "bader_charges_e": {"O66": -1.24, "O97": -1.25, "H98": 0.57}, "gap_eV": {"r²SCAN+rVV10": 1.91, "HSE06-D3(BJ)": 3.06}, "band_edges_from_the_vacuum_eV": {"r²SCAN+rVV10": {"highest_filled": -5.87, "lowest_empty": -3.96}, "HSE06-D3(BJ)": {"highest_filled": -6.7, "lowest_empty": -3.64}}, "dipole_e_Å": -0.32}, {"state": "the arriving gas", "is": "a molecule of HfCl₄", "lengths_Å": {"Hf106–Cl107": 2.3}, "bonded_neighbours_Å": {"Hf106": "Cl108 2.30, Cl107 2.30, Cl109 2.30, Cl110 2.30", "Cl107": "Hf106 2.30"}, "bader_charges_e": {"Hf106": 2.39, "Cl107": -0.6}, "homo_lumo_gap_eV": {"r²SCAN+rVV10": 5.88, "HSE06-D3(BJ)": 6.82}}, {"state": "the path's start", "is": "a minimum", "energy_eV": -2.75, "lengths_Å": {"H98–Cl107": 3.47, "Hf106–O66": 2.18, "O97–H98": 0.97, "Hf106–Cl107": 2.41}, "stiff_vibrations_per_cm": [3758, 3762], "bonded_neighbours_Å": {"O66": "H102 0.97, Ga81 1.86, Hf106 2.18", "O97": "H98 0.97, Ga83 1.88, Hf106 2.22", "H98": "O97 0.97", "Hf106": "O66 2.18, O97 2.22, Cl109 2.38, Cl108 2.39, Cl107 2.41, Cl110 2.46", "Cl107": "Hf106 2.41"}, "bader_charges_e": {"O66": -1.27, "O97": -1.28, "H98": 0.61, "Hf106": 2.57, "Cl107": -0.68, "sum over the atoms from the gas": -0.12}, "gap_eV": {"r²SCAN+rVV10": 1.95, "HSE06-D3(BJ)": 3.1}, "dipole_e_Å": -0.73, "other_bonds_since_the_reactants": "O97–Hf106 formed"}, {"state": "the saddle", "is": "a saddle", "energy_eV": -1.82, "lengths_Å": {"H98–Cl107": 1.61, "Hf106–O66": 2.1, "O97–H98": 1.14, "Hf106–Cl107": 3.67}, "angles_deg": {"O97–H98–Cl107": 166, "Hf106–Cl107–H98": 37, "Cl107–Hf106–O66": 138}, "imaginary_wavenumber_per_cm": 52, "stiff_vibrations_per_cm": [1318, 3772], "bonded_neighbours_Å": {"O66": "H102 0.97, Ga81 1.92, Hf106 2.10", "O97": "H98 1.14, Ga83 1.89, Hf106 1.96", "H98": "O97 1.14, Cl107 1.61", "Hf106": "O97 1.96, O66 2.10, Cl108 2.33, Cl109 2.36, Cl110 2.52", "Cl107": "H98 1.61"}, "bader_charges_e": {"O66": -1.27, "O97": -1.28, "H98": 0.57, "Hf106": 2.56, "Cl107": -0.69}, "gap_eV": {"r²SCAN+rVV10": 1.88, "HSE06-D3(BJ)": 3.02}, "dipole_e_Å": -0.77, "other_bonds_since_the_reactants": "Ga81–Cl110 and O97–Hf106 formed"}, {"state": "the path's end", "is": "a minimum", "energy_eV": -1.93, "lengths_Å": {"H98–Cl107": 1.34, "Hf106–O66": 2.11, "O97–H98": 1.57, "Hf106–Cl107": 4.22}, "stiff_vibrations_per_cm": [2104, 3776], "bonded_neighbours_Å": {"O66": "H102 0.97, Ga81 1.92, Hf106 2.11", "O97": "Ga83 1.86, Hf106 1.89", "H98": "Cl107 1.34", "Hf106": "O97 1.89, O66 2.11, Cl108 2.35, Cl109 2.39, Cl110 2.52", "Cl107": "H98 1.34"}, "bader_charges_e": {"O66": -1.27, "O97": -1.25, "H98": 0.43, "Hf106": 2.54, "Cl107": -0.48}, "gap_eV": {"r²SCAN+rVV10": 1.95, "HSE06-D3(BJ)": 3.09}, "dipole_e_Å": -0.68, "other_bonds_since_the_reactants": "Ga81–Cl110 and O97–Hf106 formed"}, {"state": "the surface after the step", "is": "a minimum", "lengths_Å": {"Hf106–O66": 2.12}, "stiff_vibrations_per_cm": [3775], "bonded_neighbours_Å": {"O66": "H102 0.97, Ga81 1.92, Hf106 2.12", "O97": "Ga83 1.83, Hf106 1.86", "Hf106": "O97 1.86, O66 2.12, Cl108 2.36, Cl109 2.40, Cl110 2.56"}, "bader_charges_e": {"O66": -1.27, "O97": -1.23, "Hf106": 2.52}, "gap_eV": {"r²SCAN+rVV10": 1.99, "HSE06-D3(BJ)": 3.13}, "band_edges_from_the_vacuum_eV": {"r²SCAN+rVV10": {"highest_filled": -6.4, "lowest_empty": -4.41}, "HSE06-D3(BJ)": {"highest_filled": -7.22, "lowest_empty": -4.08}}, "dipole_e_Å": -0.63, "other_bonds_since_the_reactants": "Ga81–Cl110 and O97–Hf106 formed"}, {"state": "the leaving gas", "is": "a molecule of HCl", "lengths_Å": {"H98–Cl107": 1.28}, "stiff_vibrations_per_cm": [2972], "bonded_neighbours_Å": {"H98": "Cl107 1.28", "Cl107": "H98 1.28"}, "bader_charges_e": {"H98": 0.29, "Cl107": -0.29}, "homo_lumo_gap_eV": {"r²SCAN+rVV10": 7.77, "HSE06-D3(BJ)": 8.29}}]}, "structures": {"about": "Positions in Å of the reacting groups and the atoms that hold them, with the vacuum along +z. The slab is periodic in its plane, so two bonded atoms may be printed a cell apart. The minima and saddles are r²SCAN+rVV10's.", "the path's start": "O66 7.56 6.38 18.04; Ga81 8.53 6.38 16.46; Ga83 7.06 9.14 15.54; O97 6.24 8.93 17.22; H98 6.56 9.62 17.82; H102 8.15 6.58 18.79; Hf106 5.56 7.17 18.38; Cl107 3.45 8.31 18.67; Cl108 6.65 8.20 20.25; Cl109 4.81 5.14 19.36; Cl110 5.31 6.22 16.13", "the saddle": "O66 7.83 6.62 18.31; Ga81 8.55 6.36 16.55; Ga83 7.07 9.16 15.54; O97 6.07 8.97 17.14; H98 5.38 9.81 17.51; H102 8.47 6.97 18.95; Hf106 5.88 7.40 18.30; Cl107 4.27 10.70 18.25; Cl108 6.31 8.12 20.48; Cl109 3.64 6.69 18.50; Cl110 6.06 5.79 16.37", "the path's end": "O66 7.84 6.67 18.31; Ga81 8.55 6.37 16.56; Ga83 7.04 9.16 15.57; O97 6.05 8.98 17.14; H98 5.42 10.36 17.58; H102 8.48 7.05 18.92; Hf106 5.88 7.46 18.26; Cl107 4.86 11.54 17.86; Cl108 6.23 8.26 20.44; Cl109 3.55 6.95 18.41; Cl110 6.04 5.76 16.41"}, "run_times": ["search for the step's paths with the learned potential PET-MAD and D3(BJ) (110 atoms): 5,036 s on 16 vCPUs (AMD EPYC).", "first guesses at the step's saddles with the learned potential PET-MAD and D3(BJ) (110 atoms): 506 s on 16 vCPUs (AMD EPYC).", "searches for saddles and their ends with a learned potential, and not DFT, 3 runs (110 atoms): 30 to 224 s each on one shared H100.", "turning groups about their bonds, with no energies: 2 s on 4 vCPUs (AMD EPYC).", "relaxations with a learned potential, and not DFT, 2 runs (108 to 110 atoms): 34 to 40 s each on one shared H100.", "checks of the proposed structures with the learned potential PET-MAD and D3(BJ), 2 runs (110 atoms): 42 to 350 s each on 8 vCPUs (AMD EPYC).", "r²SCAN+rVV10 relaxation in our DFT code, with the learned potential PET-MAD choosing the steps, 11 runs (105 to 110 atoms): 40 to 172 s each on 16 vCPUs (AMD EPYC, AMD EPYC 9755).", "r²SCAN+rVV10 single point in our DFT code, with a search for lower electronic states, 17 runs (105 to 110 atoms): 77 to 167 s each on 16 vCPUs (AMD EPYC, AMD EPYC 9755).", "r²SCAN+rVV10 relaxation of a molecule in our DFT code, with the learned potential PET-MAD choosing the steps, 3 runs (2 to 5 atoms): 17 to 30 s each on 8 vCPUs (AMD EPYC, AMD EPYC 9755).", "r²SCAN+rVV10 single point of a molecule in our DFT code, with a search for lower electronic states, 3 runs (2 to 5 atoms): 29 to 59 s each on 8 vCPUs (AMD EPYC, AMD EPYC 9845, Intel Xeon).", "r²SCAN+rVV10 search for saddles and their ends in our DFT code, with the learned potential PET-MAD choosing the steps, 2 runs (110 atoms): 559 to 2,243 s each on 16 vCPUs (AMD EPYC, AMD EPYC 9755).", "search for the lowest product with the learned potential PET-MAD and D3(BJ) (110 atoms): 791 s on 16 vCPUs (AMD EPYC).", "relaxations with the learned potential PET-MAD and D3(BJ) (108 atoms): 151 s on 16 vCPUs (Intel Xeon).", "rev-vdW-DF2 single point of a molecule in our DFT code, with a search for lower electronic states, 3 runs (2 to 5 atoms): 20 to 22 s each on 8 vCPUs (AMD EPYC, AMD EPYC 9755).", "RPBE single point of a molecule in our DFT code, with a search for lower electronic states, 3 runs (2 to 5 atoms): 8 to 12 s each on 8 vCPUs (AMD EPYC, AMD EPYC 9755).", "HSE06-D3(BJ) single point of a molecule in our DFT code, with a search for lower electronic states, 3 runs (2 to 5 atoms): 18 to 24 s each on 8 vCPUs (AMD EPYC, AMD EPYC 9755).", "ωB97M-V single point of a molecule in our DFT code, with a search for lower electronic states, 3 runs (2 to 5 atoms): 49 to 59 s each on 8 vCPUs (AMD EPYC, AMD EPYC 9755).", "rev-vdW-DF2 single point in our DFT code, with a search for lower electronic states (105 atoms): 50 s on 16 vCPUs (AMD EPYC).", "RPBE single point in our DFT code, with a search for lower electronic states (105 atoms): 43 s on 16 vCPUs (AMD EPYC).", "HSE06-D3(BJ) single point in our DFT code, with a search for lower electronic states (105 atoms): 19 s on one H200.", "ωB97M-V single point in our DFT code, with a search for lower electronic states (105 atoms): 21 s on one H200.", "rev-vdW-DF2 single points on 4 structures in our DFT code, with a search for lower electronic states, 2 runs (110 atoms): 350 to 366 s each on 16 vCPUs (AMD EPYC, AMD EPYC 9755).", "RPBE single points on 4 structures in our DFT code, with a search for lower electronic states, 2 runs (110 atoms): 190 to 236 s each on 16 vCPUs (AMD EPYC 9755, Intel Xeon).", "HSE06-D3(BJ) single points on 4 structures in our DFT code, with a search for lower electronic states (110 atoms): 58 s on one H200.", "ωB97M-V single points on 4 structures in our DFT code, with a search for lower electronic states (110 atoms): 92 s on one H200.", "r²SCAN+rVV10 force constants by finite differences in our DFT code, 10 runs (105 to 110 atoms): 189 to 1,012 s each on 16 vCPUs (AMD EPYC, AMD EPYC 9755).", "r²SCAN+rVV10 force constants by finite differences in our DFT code, 3 runs (2 to 5 atoms): 37 to 82 s each on 8 vCPUs (AMD EPYC, AMD EPYC 9755).", "search for paths from the adsorbed complex with the learned potential PET-MAD and D3(BJ) (110 atoms): 3,099 s on 8 vCPUs (AMD EPYC 9755).", "r²SCAN+rVV10 search for a saddle in our DFT code, with the learned potential PET-MAD choosing the steps (110 atoms): 196 s on 16 vCPUs (AMD EPYC 9755).", "HSE06-D3(BJ) single points on 4 structures in our DFT code, with a search for lower electronic states (110 atoms): 1,805 s on 16 vCPUs (AMD EPYC 9755).", "ωB97M-V single points on 4 structures in our DFT code, with a search for lower electronic states (110 atoms): 112 s on one H100."]}